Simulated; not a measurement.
{"formula": "Y3AlN2", "space_group": "P6_3/mmc", "property": "Bader charges", "method": {"name": "r²SCAN, with Bader's analysis of the density", "program": "our DFT code", "known_error": "In our tests on over 100 crystals, our DFT code's and VASP's mean charges of an element differed by 0.01 e in the median, and by about 0.3 e at most, in perchlorates, where our DFT code's match a calculation with all the electrons."}, "notes": ["Sites are numbered by element in the order of the structure's list, and are given only where an element's atoms differ by 0.05 e or more.", "A Bader charge is not an oxidation state: in a salt it's usually smaller, and in an alloy it also counts how the atoms share the space.", "Our own script averages the atoms' charges, and gives any maximum of the density on a bond between two like atoms of a non-metal or metalloid to those atoms.", "Electrons between the atoms, as in an electride, count as an atom's unless the density has a maximum there."], "structure": {"cell": {"a": 3.482, "c": 21.04}, "sites": [["Y", "2a", 0, 0, 0], ["Y", "4f", "1/3", "2/3", 0.1304], ["Al", "2b", 0, 0, 0.25], ["N", "4f", "1/3", "2/3", 0.5689]], "relaxed_in": "r²SCAN", "starting_structure": "a calculated one from the Open Quantum Materials Database"}, "values": {"mean_charges_e": {"Y": 1.76, "Al": -1.26, "N": -2.0}, "charges_of_unlike_sites_e": {"Y1": 1.87, "Y2": 1.7}, "mean_basin_volumes_Å3": {"Y": 14.8, "Al": 33.3, "N": 16.3}}, "ground_state": {"method": "r²SCAN", "program": "our DFT code", "energy_above_hull_meV_per_atom": 121, "magnetic_order": "none"}, "run_times": {"this_property": ["Our DFT code, r²SCAN single point with Bader charges (12 atoms, 588 k-points): 19 s on 4 vCPUs (AMD EPYC)."]}}